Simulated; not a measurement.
{"material": "amorphous SiO₂/largely crystalline HfO₂ with an oxide layer of 50% In and 50% Nb, at 10.9×10¹⁴ cations/cm²", "family": "thinner and thicker dipole layers between amorphous silica and largely crystalline hafnia", "design": {"dopant": "Nb", "codopant": "In", "share": 50, "cations": 12}, "added_cations_1e14_per_cm2": {"In": 5.44, "Nb": 5.44}, "method": "Learned potentials made this structure. NEP89 quenched the two films, and PET-MAD relaxed them, and then, with every mass set to 25 u, melted the middle of the stack at 5000 K, held it at 3200 K for 4.5 ps, cooled it to 1400 K in 9 ps and then to 100 K, and relaxed it. r²SCAN at 500 eV (PAW, Γ point, dipole correction) then relaxed it for up to 12 steps, towards 0.12 eV/Å. Atoms tagged 0 stayed where the potentials put them, and those tagged 2 moved as one body. The undoped stacks' and crystalline oxides' values were calculated beforehand in the DFT code, with the same PAW files. A threshold shift is the vacuum step of a blank, which is the same stack with a layer of HfO₂, less this stack's. The blank's layer has as many cations as this one. What HSE06 adds to the blank is taken from a blank with eight. No cell was tested for whether bonds still join the silica to the hafnia.", "check_against_measurements": "At this dose the method failed its check. With La, Al and Y, mean shifts from the blank were 0.37 V off, where predicting no shift gives 0.29, though the three came out in the measured order. From the stack with no layer, which wasn't the check's zero, they were 0.20 V off. The measured values were interpolated or scaled from other doses, and the other elements and quantities are unchecked at this one. No measured shift was compared for In. No measured shift was compared for Nb.", "limits": "There is no silicon channel, gate metal or fixed charge, and the layer was put at the interface by hand. The potentials have no explicit long-range electrostatics. PET-MAD's energies favour large dipoles more than r²SCAN's do, so it probably exaggerates differences between layers. The slab's free faces can set its gap. The melt's height is fixed by an assumed volume for each oxide, which the added thickness mostly repeats.", "note": "This is one small glass. Its step scatters from glass to glass by 0.6 to 1.2 V, depending on the layer, so only the mean of many is a prediction. A state's shares are as the DFT code divides it among the atoms, and another division would give other shares.", "zero_of_the_shifts": "The blank only adds HfO₂ to HfO₂, which should shift nothing, yet its vacuum step lies 0.41 ± 0.05 V from that of the stack with no layer, for an unknown cause. So the zero of these shifts is unsure by about that much, and those from the blank were mostly more negative than the measured ones. This layer's mean shift is negative from the blank and positive from the stack with no layer, so the calculation doesn't show which way it moves a threshold.", "threshold_shift_of_all_cells_V": {"mean": -0.185, "standard_error": 0.071, "cells": 127, "mean_from_the_stack_with_no_layer": 0.226}, "r2SCAN": {"vacuum_step_hafnia_less_silica_eV": -0.764, "slab_gap_eV": 2.855, "highest_filled_state_shares": {"Si": 0.0, "O": 0.94, "Hf": 0.05, "Nb": 0.0, "In": 0.0}, "lowest_empty_state_shares": {"Si": 0.02, "O": 0.47, "Hf": 0.02, "Nb": 0.25, "In": 0.24}, "threshold_shift_V": -0.961, "largest_force_left_eV_per_angstrom": 0.098, "dopants": {"In": {"effective_coordination_number": 5.1, "oxygen_bond_angstrom": 2.156, "share_of_its_oxygens_on_Si": 0.32, "share_of_its_oxygens_on_Hf": 0.4}, "Nb": {"effective_coordination_number": 4.59, "oxygen_bond_angstrom": 1.922, "share_of_its_oxygens_on_Si": 0.15, "share_of_its_oxygens_on_Hf": 0.5}}, "Si_O_Si_bridges": 43, "oxygens_on_one_Si": 10, "O_O_bonds": 0}, "structure_from_the_learned_potentials": {"cell_angstrom": [10.5, 10.5, 31.0], "elements": "Si Si O O O O Si Si O Si Si Si O O Si O O O O O Si Si Si O Si Si O O Si Si O Si O O O O O Si Si O O O O O O O O O O O Si O Si O O O Si O O O Si O O O O O O O O Si Si O O O O O O O O Hf Hf O Hf Hf O O Hf O O Hf Hf O O O Hf O O O O O O O Hf O O Hf Hf Hf Hf O O Hf Hf O O O Hf Hf O O O O O O Hf O O Hf Hf O O O O Hf O O Hf O O O Hf O Hf O O O O Nb O O O O Nb Nb In Nb O O O In O O O O In In O O O In O O O In O O Nb O Nb O", "tags": "010100010111011111010101011000001110111100011011101101011010000110011010122222112222222112211212121211111112222112212221112122121212211111221111111111111111111111111111111111111111", "positions_angstrom": [[0.085, 1.847, 6.381], [1.338, 8.539, 9.511], [5.733, 1.923, 9.043], [1.007, 2.742, 11.967], [9.48, 2.924, 5.75], [9.494, 8.159, 6.321], [8.336, 3.964, 6.377], [1.876, 10.297, 11.958], [6.788, 7.422, 6.091], [3.235, 4.33, 10.916], [6.772, 1.544, 10.332], [7.253, 2.076, 13.494], [6.843, 3.628, 5.802], [6.66, 8.627, 12.76], [7.343, 9.499, 11.579], [9.451, 5.682, 15.547], [8.06, 8.559, 10.519], [0.452, 0.234, 12.672], [8.656, 5.58, 6.272], [8.917, 6.07, 10.654], [0.212, 9.227, 6.672], [0.434, 4.046, 11.238], [4.4, 2.756, 8.648], [10.298, 4.992, 12.399], [8.275, 7.118, 6.753], [8.955, 5.945, 12.271], [1.902, 9.858, 10.382], [4.267, 8.167, 5.31], [3.259, 9.254, 6.06], [3.869, 7.798, 8.428], [1.657, 8.867, 5.949], [5.261, 3.991, 6.063], [7.669, 5.274, 12.896], [6.519, 6.432, 10.396], [0.225, 8.857, 18.987], [4.216, 2.88, 5.438], [3.404, 3.687, 12.4], [5.45, 7.865, 13.543], [7.911, 7.088, 9.933], [3.469, 3.131, 9.885], [1.594, 2.156, 5.832], [10.28, 0.24, 6.185], [2.362, 7.375, 8.856], [4.658, 8.037, 9.816], [2.864, 1.042, 12.33], [8.092, 7.309, 8.373], [8.27, 1.757, 9.685], [4.199, 5.489, 10.448], [6.734, 2.215, 11.912], [3.715, 9.208, 7.63], [5.031, 6.805, 10.796], [9.321, 10.136, 14.715], [5.203, 6.975, 5.989], [4.581, 8.949, 14.31], [8.313, 3.641, 7.957], [6.804, 0.795, 14.5], [9.493, 0.461, 13.314], [0.012, 2.103, 7.982], [0.463, 7.711, 10.543], [4.516, 6.73, 7.428], [3.172, 1.799, 6.109], [5.078, 5.465, 5.363], [3.427, 1.845, 7.72], [1.732, 4.958, 10.803], [10.033, 3.639, 9.995], [3.462, 0.288, 5.552], [4.916, 3.97, 7.675], [6.643, 3.229, 14.562], [6.404, 0.002, 10.706], [9.313, 2.744, 8.851], [2.353, 2.503, 12.852], [0.502, 9.185, 8.29], [5.802, 2.605, 21.061], [4.331, 4.296, 23.878], [1.855, 2.54, 25.635], [4.664, 6.045, 25.689], [9.914, 2.538, 25.69], [1.855, 6.043, 25.636], [0.77, 10.041, 21.363], [9.371, 5.94, 20.369], [3.221, 9.542, 24.162], [7.104, 9.544, 25.634], [5.809, 7.791, 25.264], [0.557, 4.288, 25.265], [4.331, 0.793, 23.878], [1.803, 7.793, 23.677], [0.556, 7.789, 25.264], [2.801, 6.055, 21.923], [4.348, 0.559, 20.112], [0.56, 0.788, 25.265], [8.472, 9.541, 24.162], [8.23, 2.286, 22.09], [8.885, 5.874, 18.345], [9.584, 0.79, 23.877], [2.479, 0.825, 21.365], [7.054, 7.789, 23.677], [8.475, 10.409, 12.214], [1.855, 9.541, 25.635], [8.189, 7.805, 20.149], [7.105, 6.044, 25.637], [8.257, 4.119, 20.17], [3.111, 9.498, 22.072], [6.752, 4.318, 21.539], [2.056, 2.679, 14.418], [3.455, 4.3, 20.086], [1.694, 8.056, 21.544], [2.644, 8.784, 14.847], [3.22, 6.045, 24.163], [5.806, 0.791, 25.265], [4.663, 9.542, 25.689], [7.101, 2.541, 25.634], [5.102, 9.637, 18.783], [8.825, 9.626, 19.451], [9.914, 6.039, 25.687], [1.804, 4.292, 23.679], [4.238, 5.989, 18.126], [8.47, 2.539, 24.163], [8.471, 6.04, 24.162], [4.661, 2.545, 25.69], [8.432, 9.969, 21.779], [2.146, 1.986, 19.674], [0.149, 6.901, 21.443], [9.581, 4.287, 23.878], [8.57, 9.945, 17.442], [3.221, 2.544, 24.162], [7.053, 0.791, 23.678], [0.727, 2.391, 21.786], [5.806, 4.293, 25.266], [1.922, 4.073, 21.417], [7.051, 4.293, 23.679], [5.842, 9.517, 22.098], [1.804, 0.794, 23.677], [9.582, 7.79, 23.875], [6.65, 7.797, 21.551], [1.351, 7.191, 14.309], [5.542, 6.069, 21.792], [9.853, 1.036, 21.698], [6.088, 5.068, 19.619], [4.332, 7.794, 23.876], [9.914, 9.539, 25.689], [6.583, 0.711, 21.524], [0.432, 4.475, 20.013], [4.162, 6.196, 20.199], [9.525, 1.046, 19.724], [9.06, 3.476, 17.701], [6.581, 5.275, 16.789], [2.612, 0.247, 15.344], [5.047, 6.767, 16.716], [6.239, 2.814, 18.071], [2.296, 8.961, 12.769], [0.978, 8.74, 16.279], [5.907, 8.184, 17.423], [2.142, 1.825, 16.179], [10.298, 5.079, 17.136], [5.751, 2.028, 16.163], [1.652, 8.26, 18.019], [4.659, 7.113, 12.329], [3.393, 7.41, 16.12], [8.907, 1.997, 13.515], [4.296, 2.558, 19.327], [3.181, 9.391, 18.078], [2.504, 7.469, 19.774], [3.82, 2.254, 17.05], [8.131, 5.962, 22.013], [0.272, 2.525, 18.818], [9.945, 7.822, 15.015], [0.823, 1.186, 17.221], [5.983, 0.085, 16.902], [7.879, 8.119, 15.498], [1.06, 7.154, 12.331], [0.978, 6.424, 17.643], [5.243, 8.009, 19.997], [9.437, 7.332, 12.983], [7.378, 5.27, 14.869], [6.899, 10.369, 19.632], [1.088, 3.738, 16.941], [7.37, 4.331, 18.393], [3.217, 2.556, 22.105], [7.584, 9.86, 15.923], [5.768, 6.686, 14.661]]}, "structure_after_r2SCAN": {"cell_angstrom": [10.5, 10.5, 31.0], "elements": "Si Si O O O O Si Si O Si Si Si O O Si O O O O O Si Si Si O Si Si O O Si Si O Si O O O O O Si Si O O O O O O O O O O O Si O Si O O O Si O O O Si O O O O O O O O Si Si O O O O O O O O Hf Hf O Hf Hf O O Hf O O Hf Hf O O O Hf O O O O O O O Hf O O Hf Hf Hf Hf O O Hf Hf O O O Hf Hf O O O O O O Hf O O Hf Hf O O O O Hf O O Hf O O O Hf O Hf O O O O Nb O O O O Nb Nb In Nb O O O In O O O O In In O O O In O O O In O O Nb O Nb O", "tags": "010100010111011111010101011000001110111100011011101101011010000110011010122222112222222112211212121211111112222112212221112122121212211111221111111111111111111111111111111111111111", "positions_angstrom": [[0.085, 1.847, 6.381], [1.358, 8.556, 9.499], [5.733, 1.923, 9.043], [1.121, 2.681, 11.835], [9.48, 2.924, 5.75], [9.494, 8.159, 6.321], [8.336, 3.964, 6.377], [1.973, 10.268, 11.901], [6.788, 7.422, 6.091], [3.275, 4.332, 10.903], [6.796, 1.516, 10.302], [7.38, 2.027, 13.422], [6.843, 3.628, 5.802], [6.736, 8.516, 12.655], [7.406, 9.464, 11.525], [9.716, 5.584, 15.381], [8.161, 8.543, 10.483], [0.544, 0.163, 12.628], [8.656, 5.58, 6.272], [9.025, 6.059, 10.598], [0.212, 9.227, 6.672], [0.472, 3.999, 11.217], [4.4, 2.756, 8.648], [10.293, 4.851, 12.401], [8.275, 7.118, 6.753], [9.079, 5.946, 12.218], [1.973, 9.874, 10.317], [4.267, 8.167, 5.31], [3.259, 9.254, 6.06], [3.869, 7.798, 8.428], [1.657, 8.867, 5.949], [5.261, 3.991, 6.063], [7.717, 5.407, 12.809], [6.587, 6.418, 10.392], [0.482, 8.738, 18.837], [4.216, 2.88, 5.438], [3.482, 3.671, 12.368], [5.554, 7.744, 13.46], [7.983, 7.067, 9.927], [3.434, 3.139, 9.856], [1.594, 2.156, 5.832], [10.28, 0.24, 6.185], [2.362, 7.375, 8.856], [4.696, 8.015, 9.792], [2.967, 1.012, 12.259], [8.092, 7.309, 8.373], [8.29, 1.731, 9.651], [4.25, 5.46, 10.383], [6.808, 2.192, 11.859], [3.715, 9.208, 7.63], [5.087, 6.771, 10.746], [9.366, 10.041, 14.635], [5.203, 6.975, 5.989], [4.785, 8.834, 14.322], [8.313, 3.641, 7.957], [6.887, 0.748, 14.396], [9.576, 0.386, 13.258], [0.012, 2.103, 7.982], [0.516, 7.753, 10.57], [4.516, 6.73, 7.428], [3.172, 1.799, 6.109], [5.078, 5.465, 5.363], [3.427, 1.845, 7.72], [1.765, 4.992, 10.862], [10.066, 3.641, 9.966], [3.462, 0.288, 5.552], [4.916, 3.97, 7.675], [6.848, 3.217, 14.465], [6.45, -0.035, 10.666], [9.313, 2.744, 8.851], [2.437, 2.461, 12.771], [0.502, 9.185, 8.29], [6.05, 2.606, 20.853], [4.592, 4.288, 23.64], [2.115, 2.532, 25.397], [4.924, 6.037, 25.451], [10.174, 2.53, 25.452], [2.115, 6.035, 25.398], [1.004, 10.012, 21.157], [9.634, 5.93, 20.158], [3.481, 9.534, 23.924], [7.364, 9.536, 25.396], [6.069, 7.783, 25.026], [0.818, 4.28, 25.027], [4.592, 0.785, 23.64], [2.064, 7.785, 23.439], [0.817, 7.781, 25.026], [3.09, 6.051, 21.702], [4.687, 0.56, 19.97], [0.82, 0.78, 25.027], [8.732, 9.533, 23.924], [8.482, 2.284, 21.851], [9.169, 5.846, 18.131], [9.844, 0.782, 23.639], [2.718, 0.805, 21.137], [7.314, 7.781, 23.439], [8.528, 10.376, 12.164], [2.115, 9.532, 25.397], [8.467, 7.753, 19.945], [7.366, 6.036, 25.399], [8.539, 4.116, 19.958], [3.36, 9.468, 21.82], [7.038, 4.282, 21.329], [2.083, 2.627, 14.317], [3.67, 4.275, 19.858], [1.948, 8.029, 21.308], [2.804, 8.791, 14.752], [3.48, 6.037, 23.925], [6.067, 0.783, 25.027], [4.923, 9.533, 25.451], [7.362, 2.532, 25.396], [5.365, 9.638, 18.626], [9.109, 9.563, 19.268], [10.175, 6.031, 25.449], [2.064, 4.284, 23.441], [4.536, 5.908, 17.906], [8.731, 2.53, 23.925], [8.731, 6.032, 23.924], [4.921, 2.537, 25.452], [8.691, 9.936, 21.574], [2.43, 1.846, 19.403], [0.46, 6.783, 21.27], [9.842, 4.279, 23.64], [8.737, 9.698, 17.264], [3.481, 2.536, 23.924], [7.314, 0.783, 23.44], [0.977, 2.374, 21.507], [6.066, 4.285, 25.028], [2.163, 4.094, 21.209], [7.312, 4.285, 23.441], [6.086, 9.478, 21.88], [2.064, 0.786, 23.44], [9.842, 7.782, 23.637], [6.914, 7.768, 21.337], [1.596, 7.109, 14.225], [5.81, 6.048, 21.592], [10.095, 1.017, 21.479], [6.348, 5.021, 19.437], [4.593, 7.785, 23.638], [10.174, 9.531, 25.451], [6.794, 0.68, 21.302], [0.701, 4.439, 19.764], [4.454, 6.145, 19.999], [9.771, 0.996, 19.504], [9.309, 3.438, 17.502], [6.831, 5.322, 16.681], [2.845, 0.243, 15.199], [5.226, 6.794, 16.524], [6.502, 2.793, 17.88], [2.459, 8.943, 12.684], [1.153, 8.768, 16.125], [6.182, 8.212, 17.154], [2.323, 1.807, 16.071], [10.584, 5.023, 16.969], [5.932, 1.975, 16.018], [1.954, 8.23, 17.839], [4.673, 7.065, 12.272], [3.494, 7.522, 16.207], [9.034, 1.936, 13.434], [4.559, 2.547, 19.127], [3.402, 9.446, 18.0], [2.78, 7.398, 19.54], [4.035, 2.248, 16.899], [8.398, 5.954, 21.794], [0.526, 2.481, 18.652], [10.151, 7.746, 14.953], [0.979, 1.114, 17.024], [6.176, 0.068, 16.818], [8.027, 7.911, 15.29], [1.278, 7.06, 12.252], [1.229, 6.4, 17.398], [5.524, 7.953, 19.751], [9.669, 7.288, 12.915], [7.61, 5.259, 14.789], [7.176, 10.31, 19.449], [1.382, 3.657, 16.832], [7.637, 4.306, 18.187], [3.443, 2.555, 21.86], [7.663, 9.649, 15.817], [5.807, 6.512, 14.536]]}, "run_times": ["melt and quench of 2 cells with the learned potential PET-MAD, 64 runs (180 atoms): 2,372 to 5,645 s each on 4 vCPUs (AMD EPYC, Intel Xeon).", "r²SCAN relaxation, 128 runs (180 atoms): 135 to 1,018 s each on 16 vCPUs (AMD EPYC, Intel Xeon).", "HSE06 single point, 4 runs (180 atoms): 771 to 895 s each on 16 vCPUs (AMD EPYC)."]}